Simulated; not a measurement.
{"formula": "Ca2VO4", "space_group": "I-42d", "property": "infrared spectrum", "method": {"name": "r²SCAN+U (U = 1 eV on V), from the harmonic vibrations at Γ and the Born charges, with those charges from Berry phases, and with the electronic permittivity in HSE06", "program": "dft", "known_error": "In our tests of r²SCAN on 200 measured infrared and Raman lines of 41 crystals, half of the frequencies were within 1.6% and nine in ten within 7%, soft ones worst, but no intensity was compared with a measurement; none of those tests was on a magnet."}, "notes": ["In our tests HSE06's electronic permittivity was 5% below the measured one in MnO, and 7 to 25% below PBEsol+U's in four oxides.", "By symmetry, the optical modes are 4A1 + 5B1, seen in Raman spectra alone; 5B2 + 10E, seen in both Raman and infrared spectra; and 5A2, seen in neither.", "Only a few kinds of bond are examined in naming a mode's motion, so it may also stretch others.", "The lines are at their harmonic, transverse frequencies. Stability away from Γ wasn't calculated. Intensities are areas, averaged over directions and for a mole of the formula as it's written. A relative one has the largest as 100, and is null where symmetry forbids the line. Brackets give the direction of the field that is absorbed. Only the main shares of the kinetic energy are given.", "The remaining notes are on the crystal's structure and ground state.", "r²SCAN+U can choose the wrong magnetic order, or give one to a crystal that really has none.", "A U can give moments to a compound with one d electron that really has none, as it does the metal SrVO₃, and VO₂, whose ions really pair."], "caution": "The crystal's structure or ground state is in some doubt; see the notes after the results.", "structure": {"cell": {"a": 7.751, "c": 6.94}, "sites": [["Ca", "8d", 0.2878, 0.25, 0.125], ["V", "4a", 0, 0, 0], ["O", "16e", 0.0411, 0.2053, 0.888]], "relaxed_in": "r²SCAN+U (U = 1 eV on V)", "starting_structure": "a calculated one from the Alexandria database"}, "values": {"infrared_active_lines": 15, "strongest_line_cm-1": 674, "its_intensity_km_per_mol": 1985, "total_intensity_km_per_mol": 5052, "highest_polar_longitudinal_frequency_cm-1": 804, "lines": [{"frequency_cm-1": 81, "symmetry": "B1", "relative_intensity": null, "raman_active": true, "kinetic_energy": "V 56%, Ca 25%, O 19%", "motion": "shifts VO₄ groups"}, {"frequency_cm-1": 131, "symmetry": "E (⊥ c)", "relative_intensity": 0, "raman_active": true, "kinetic_energy": "V 41%, Ca 36%, O 23%", "motion": "shifts VO₄ groups"}, {"frequency_cm-1": 136, "symmetry": "B2 (∥ c)", "relative_intensity": 0, "raman_active": true, "kinetic_energy": "Ca 65%, V 25%"}, {"frequency_cm-1": 167, "symmetry": "A2", "relative_intensity": null, "raman_active": false, "kinetic_energy": "Ca 85%, O 15%"}, {"frequency_cm-1": 182, "symmetry": "A2", "relative_intensity": null, "raman_active": false, "kinetic_energy": "Ca 63%, O 37%"}, {"frequency_cm-1": 183, "symmetry": "E (⊥ c)", "relative_intensity": 6, "raman_active": true, "kinetic_energy": "O 65%, Ca 34%", "motion": "turns VO₄ groups"}, {"frequency_cm-1": 187, "symmetry": "A1", "relative_intensity": null, "raman_active": true, "kinetic_energy": "Ca 83%, O 17%"}, {"frequency_cm-1": 194, "symmetry": "E (⊥ c)", "relative_intensity": 9, "raman_active": true, "kinetic_energy": "O 70%, Ca 23%", "motion": "turns VO₄ groups"}, {"frequency_cm-1": 218, "symmetry": "B2 (∥ c)", "relative_intensity": 11, "raman_active": true, "kinetic_energy": "O 78%", "motion": "bends VO₄ groups"}, {"frequency_cm-1": 243, "symmetry": "B1", "relative_intensity": null, "raman_active": true, "kinetic_energy": "Ca 72%"}, {"frequency_cm-1": 250, "symmetry": "E (⊥ c)", "relative_intensity": 0, "raman_active": true, "kinetic_energy": "Ca 64%, O 27%"}, {"frequency_cm-1": 259, "symmetry": "A1", "relative_intensity": null, "raman_active": true, "kinetic_energy": "O 100%", "motion": "bends VO₄ groups"}, {"frequency_cm-1": 266, "symmetry": "B2 (∥ c)", "relative_intensity": 19, "raman_active": true, "kinetic_energy": "Ca 76%"}, {"frequency_cm-1": 287, "symmetry": "A2", "relative_intensity": null, "raman_active": false, "kinetic_energy": "O 67%, Ca 33%", "motion": "bends VO₄ groups"}, {"frequency_cm-1": 307, "symmetry": "E (⊥ c)", "relative_intensity": 13, "raman_active": true, "kinetic_energy": "O 50%, Ca 36%"}, {"frequency_cm-1": 331, "symmetry": "E (⊥ c)", "relative_intensity": 35, "raman_active": true, "kinetic_energy": "O 50%, Ca 46%"}, {"frequency_cm-1": 344, "symmetry": "A1", "relative_intensity": null, "raman_active": true, "kinetic_energy": "O 83%, Ca 17%", "motion": "turns VO₄ groups"}, {"frequency_cm-1": 348, "symmetry": "B1", "relative_intensity": null, "raman_active": true, "kinetic_energy": "O 85%", "motion": "bends VO₄ groups"}, {"frequency_cm-1": 367, "symmetry": "A2", "relative_intensity": null, "raman_active": false, "kinetic_energy": "O 81%, Ca 19%"}, {"frequency_cm-1": 401, "symmetry": "E (⊥ c)", "relative_intensity": 17, "raman_active": true, "kinetic_energy": "O 71%, V 16%", "motion": "bends VO₄ groups"}, {"frequency_cm-1": 404, "symmetry": "B2 (∥ c)", "relative_intensity": 2, "raman_active": true, "kinetic_energy": "O 91%", "motion": "bends VO₄ groups"}, {"frequency_cm-1": 463, "symmetry": "E (⊥ c)", "relative_intensity": 2, "raman_active": true, "kinetic_energy": "O 84%", "motion": "bends VO₄ groups"}, {"frequency_cm-1": 472, "symmetry": "B1", "relative_intensity": null, "raman_active": true, "kinetic_energy": "O 96%", "motion": "bends VO₄ groups"}, {"frequency_cm-1": 606, "symmetry": "B1", "relative_intensity": null, "raman_active": true, "kinetic_energy": "O 86%", "motion": "stretches V–O antisymmetrically"}, {"frequency_cm-1": 614, "symmetry": "B2 (∥ c)", "relative_intensity": 39, "raman_active": true, "kinetic_energy": "O 75%, V 24%", "motion": "stretches V–O antisymmetrically"}, {"frequency_cm-1": 674, "symmetry": "E (⊥ c)", "relative_intensity": 100, "raman_active": true, "kinetic_energy": "O 66%, V 33%", "motion": "stretches V–O antisymmetrically"}, {"frequency_cm-1": 681, "symmetry": "E (⊥ c)", "relative_intensity": 1, "raman_active": true, "kinetic_energy": "O 63%, V 35%", "motion": "stretches V–O antisymmetrically"}, {"frequency_cm-1": 737, "symmetry": "A2", "relative_intensity": null, "raman_active": false, "kinetic_energy": "O 100%", "motion": "stretches V–O symmetrically"}, {"frequency_cm-1": 743, "symmetry": "A1", "relative_intensity": null, "raman_active": true, "kinetic_energy": "O 100%", "motion": "stretches V–O symmetrically"}]}, "ground_state": {"method": "r²SCAN+U", "program": "dft", "energy_above_hull_meV_per_atom": 56, "magnetic_order": "antiferromagnetic"}, "notes_on_the_results": {"notes": ["The Born charges, as means over directions and each element's atoms, are 2.39 for Ca, 3.42 for V and −2.05 for O. A line's dipole needn't follow from the mean Born charges, since their principal values run from 1.56 to 3.21 for Ca, from 2.45 to 3.91 for V and from −3.03 to −1.37 for O.", "The remaining notes are on the crystal's structure and ground state.", "Another structure of this formula, one built by analogy with a form of Ca₂MnO₄, in space group I4_1/acd, lies 44 meV per atom below the crystal."]}, "run_times": {"this_property": ["r²SCAN+U finite-difference Γ-point phonons with their ground state (14 atoms, 5×5×5 k-mesh, spin-polarised): 4.1 min on 16 vCPUs (AMD EPYC).", "r²SCAN+U single point with Berry-phase polarisation, 12 runs (14 atoms, 6×6×6 k-mesh, spin-polarised): 16 s to 1.7 min each on 16 vCPUs, summing to 8.6 min.", "HSE06 single point (14 atoms, 45 k-points, spin-polarised): 1.7 min on 16 vCPUs (AMD EPYC).", "HSE06 DFPT permittivity and Born charges with their ground state (14 atoms, 45 k-points, further k-points of its own for the field's response, spin-polarised): 2.4 min on 32 vCPUs (AMD EPYC).", "Together these used 5.1 vCPU-hours."]}}